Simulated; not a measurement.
{"formula": "Ca5Sn3O", "space_group": "I4/mcm", "property": "magnetic ground state among collinear orders", "method": {"name": "r²SCAN", "program": "dft", "known_error": "On metals with no moment on V to Ni or in an f shell in our tests, it told rightly whether a magnet has a net moment or is an antiferromagnet in 4 of 7, gave moments to 7 of 18 that have no magnetic order, and made weak magnets' moments several times too large. Its competing phases and elements may have used one too. Put on one zero, their energies agreed within 0.13 meV per atom in nine of ten, but about one magnetic run in fifty ended in another state."}, "notes": ["The moments are spins alone, and a site's is that within a sphere whose radius is about 0.4 of its atom's shortest bond.", "A label such as Ca1 counts that element's sites, in the structure's order.", "The values with spin–orbit coupling rest on a further run, with no atom moved and the spins started along c. All the others leave it out.", "The polarisation is averaged over about 0.1 eV."], "caution": "Some of these results are doubtful; see the notes after them.", "values": {"magnetic_order": "ferromagnetic", "kind_of_order_is_decided_in_this_method": false, "net_moment_μB_per_formula_unit": 0.42, "magnetisation_T": 0.019, "site_moments_μB": {"Ca1": 0.07, "Sn2": 0.05}, "spin_polarisation_at_fermi_level_percent": 28, "with_spin_orbit": {"net_spin_moment_μB_per_formula_unit": 0.47}, "without_it_on_the_same_k_points": {"net_spin_moment_μB_per_formula_unit": 0.51}, "list_of_orders": [{"order": "parallel spins", "energy_meV_per_magnetic_atom": 0}, {"order": "no moments", "energy_meV_per_magnetic_atom": 2.2}]}, "structure": {"cell": {"a": 8.209, "c": 15.018}, "sites": [["Ca", "4c", 0, 0, 0], ["Ca", "16l", 0.1506, 0.6506, 0.1607], ["Sn", "4a", 0, 0, 0.25], ["Sn", "8h", 0.3753, 0.8753, 0], ["O", "4b", 0, 0.5, 0.25]], "relaxed_in": "r²SCAN", "starting_structure": "a calculated one from the Alexandria database"}, "ground_state": {"method": "r²SCAN", "program": "dft", "energy_above_hull_meV_per_atom": 85}, "notes_on_the_results": {"notes": ["By their coarse meshes of k-points, the list's energies can be several meV off.", "The magnetic order is undecided, since the lowest states are too close to rank with confidence. One of them has no moments, and the values are for another. DFT often gives a metal weak moments that the real one lacks, so this one's may not be real.", "No state is clearly lower than this one, of those found from seven collinear starts. The list's distances and energies, per magnetic atom, are from rougher runs with fewer k-points, on the structure relaxed from parallel spins. With the full k-points, and relaxed only where that promised a gain, the best other state lies 1.5 meV per magnetic atom higher. One rougher run, whose opposed spins are slight within the atomic spheres, ended 0.2 meV per magnetic atom above parallel spins, and isn't counted among the other states. The atoms that count as magnetic here are 1/5 of the Ca and 2/3 of the Sn."]}}